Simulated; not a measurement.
{"formula": "CsNpSnSe3", "space_group": "P2_1/m", "property": "magnetic ordering temperature, exchange couplings and magnons", "method": {"name": "r²SCAN linear response, with a classical Monte Carlo", "program": "The DFT code and UppASD 6.0.2", "known_error": "Our tests had too few crystals with such spins to give its error."}, "notes": ["These values belong to the calculated collinear order, which may well not be the real one, and another order would have others.", "The spins are turned slightly, with all the electrons free to relax, and the energy is mapped on E = −Σ J e·e over pairs of unit vectors, so a positive J favours parallel spins.", "The response is on a k-mesh of 36 points, with 252 empty bands and a smearing of 0.05 eV.", "The Curie–Weiss temperature is much rougher than an ordering temperature, and can have the wrong sign where couplings compete.", "With the same couplings, quantum spins S would have mean-field and Curie–Weiss temperatures (S + 1)/S times as large as these classical ones.", "The remaining notes are on the crystal's structure and ground state.", "A partly filled 5f shell has several states in r²SCAN, and a calculation can end in one that is up to 0.1 eV per atom above the lowest, with another gap and another ranking of the magnetic orders.", "The ground state's moments on neptunium are the spins alone, without the orbital moments that spin–orbit coupling brings. The real moments on neptunium, and their order, may be quite different, or they may vanish.", "r²SCAN puts the filled 5f levels of neptunium too high and the empty ones too low, so the real gap may be much wider than r²SCAN's.", "The ground state's two gaps alone don't show whether spin–orbit coupling has inverted the bands.", "With spin–orbit coupling a gap in r²SCAN+rVV10 is usually too narrow, unless the bands are inverted, so it needn't be nearer the real one than the gap without.", "r²SCAN+rVV10 can choose the wrong magnetic order, or give one to a crystal that really has none."], "caution": "Some of these results are doubtful; see the notes after them.", "structure": {"cell": {"a": 9.194, "b": 4.243, "c": 11.608, "beta": 109.53}, "sites": [["Cs", "2e", 0.231, 0.25, 0.2704], ["Np", "2e", 0.6397, 0.25, 0.1534], ["Sn", "2e", 0.1367, 0.25, 0.5605], ["Se", "2e", 0.1194, 0.25, 0.7825], ["Se", "2e", 0.5921, 0.25, 0.8939], ["Se", "2e", 0.66, 0.25, 0.4165]], "relaxed_in": "r²SCAN+rVV10", "starting_structure": "a calculated one from the Alexandria database"}, "values": {"curie_temperature_K": null}, "ground_state": {"method": "r²SCAN+rVV10", "program": "dft", "energy_above_hull_meV_per_atom": 20, "magnetic_order": "ferromagnetic", "kind_of_order_is_decided_in_this_method": false}, "notes_on_the_results": {"notes": ["Because of the f moments of Np, none of the figures below is given as a value.", "In this calculation it is an insulator, with a gap of 0.38 eV. That is judged on a k-mesh, between whose points so narrow a gap may close. Its spins are Np 3.99 μB, with what they induce around them. Spin–orbit coupling is left out, and the functional describes the f moments of Np badly, so what follows may be far from the truth.", "The chief couplings in meV, each with the first atom's number of such neighbours: Np–Np +3.18 (2 at 4.20 Å), +0.87 (2 at 4.24 Å), −0.12 (2 at 7.33 Å), +0.02 (2 at 8.80 Å).", "All of one atom's couplings add up to: Np +7.87 meV. The model fades them out between 7 and 14 Å, and each sum is of the faded ones, though the chief couplings are given whole.", "In the model this order is stable against every small turn, so no spiral, canting or other order lies lower.", "In a classical Monte Carlo (UppASD) it orders at 5.2 K, against 30 K in mean field. Its couplings of over a twentieth of the strongest join the spins only into chains. The Monte Carlo's figure then rests on what little holds the order together, and on the shape of the sample that was simulated, so it isn't given as a value. Whether and where the real crystal orders would also depend on quantum fluctuations and on the anisotropy, which is left out. The Curie–Weiss temperature is +30 K for these classical spins.", "Magnons, by UppASD's linear spin-wave theory without anisotropy: their band is 6.3 meV wide, and the stiffness D of ħω = Dq² is 2.5 meV Å², the geometric mean of three principal values that run from 0.53 to 11. That is an exchange stiffness A of 0.02 pJ/m.", "In our tests this response put near neighbours' couplings up to about 4 meV too far in favour of the order that it started from. With couplings as weak as these, that can decide whether the order is stable, and raise its temperature and its magnons' energies and speeds.", "The remaining notes are on the crystal's structure and ground state.", "The magnetic order is undecided, since an order that lay near or below parallel spins in rougher runs has no final run on this structure."]}, "run_times": {"this_property": ["r²SCAN single point (24 atoms, 24 k-points, spin-polarised, light settings): 3.8 min on 16 vCPUs (Intel Xeon).", "r²SCAN single point with exchange couplings (24 atoms, 36 k-points, spin-polarised): 22 min on 32 vCPUs (Intel Xeon).", "UppASD, classical Heisenberg Monte Carlo temperature scan with the model's ground state and spin waves (4 spins and 108 couplings per cell, supercells of some thousands of spins): 13 s on 16 vCPUs (Intel Xeon).", "Together these used 13 vCPU-hours."]}}